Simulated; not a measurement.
{"formula": "Sr2OsH6", "space_group": "Fm-3m", "property": "orbital make-up of the electronic states", "method": {"name": "r²SCAN, with Löwdin's projections of the states", "program": "our DFT code", "known_error": "In our tests on 61 crystals, our DFT code and VASP agreed within 0.05 eV on a centre and 1 point on a share nine times in ten, but another choice of orbitals often changes a share by 10 to 60% of itself, and typically moves a centre by 0.1 eV, or by 0.3 for an early metal's d and 0.7 for a metal's p."}, "notes": ["Our DFT code projects the states on free atoms' orbitals, made orthogonal by Löwdin's method, and our own script averages over energy, so counts and shares are approximate.", "A shell's centre is the mean energy of the middle 80% of its filled states, over all its element's atoms, and its marks are the means around their 10% and 90% points. Its count includes its share of the bonds, so a formally empty shell has one too.", "Energies are from the valence-band top, and states are counted down to −12 eV. A shell may have gaps between its marks, so its centre is a mean and needn't be a level. Weight in a distant band can pull a mark far out, and the centre too.", "The shares of the highest filled and the lowest empty state are means over any states that are degenerate with them. Those within 0.3 eV can differ, since a flatter band nearby can outweigh that state.", "The rest of the states lies in shells that aren't named, such as most elements' outer s, or in no orbital, as between the atoms. Most metals' empty p shells aren't projected on, so their neighbours' counts and shares take in part of that weight.", "The empty d shell of Sr is projected on for the shares, and not for the counts.", "The d shell of Sr is wide enough to take in part of the neighbours' states, so its weight in the filled states can be too high.", "These states are calculated without spin–orbit coupling, which would split Os 5d.", "The remaining notes are on the crystal's structure and ground state.", "The gap in r²SCAN is typically 20 to 30% too narrow, by our tests.", "With spin–orbit coupling a gap in r²SCAN is usually too narrow, so it needn't be nearer the real one than the gap without."], "values": {"filled_shells": {"Os 5d": {"electrons_per_atom": 7.6, "centre_eV": -1.0, "lower_mark_eV": -4.3, "upper_mark_eV": 0.0}, "H 1s": {"electrons_per_atom": 1.4, "centre_eV": -3.15, "lower_mark_eV": -5.5, "upper_mark_eV": -1.9}}, "shares_within_0.3_eV_of_the_valence_band_top_percent": {"Os 5d": 89, "Sr 4d": 7, "H 1s": 1, "the rest": 3}, "shares_within_0.3_eV_of_the_conduction_band_bottom_percent": {"Sr 4d": 50, "Os 5d": 37, "H 1s": 8, "the rest": 5}, "shares_of_the_highest_filled_state_percent": {"Os 5d": 94, "Sr 4d": 2, "the rest": 4}, "shares_of_the_lowest_empty_state_percent": {"Sr 4d": 42, "Os 5d": 41, "H 1s": 11, "the rest": 6}}, "structure": {"cell": {"a": 7.617}, "sites": [["Sr", "8c", 0.25, 0.25, 0.25], ["Os", "4a", 0, 0, 0], ["H", "24e", 0.2263, 0, 0]], "relaxed_in": "r²SCAN", "starting_structure": "a calculated one from the Materials Project"}, "ground_state": {"method": "r²SCAN", "program": "our DFT code", "energy_above_hull_meV_per_atom": 0, "magnetic_order": "none"}, "run_times": {"this_property": ["Our DFT code, r²SCAN single point with density of states, 2 runs (9 atoms, 6×6×6 k-mesh, 13×13×13 k-mesh for the density of states): 8 to 9 s each on 4 vCPUs (AMD EPYC).", "Of these, the runs added for the analysis of the shells (methods run: r²SCAN) used 36 vCPU-seconds.", "Of these, the runs added for the analysis of the band edges (methods run: r²SCAN) used 32 vCPU-seconds.", "A calculation may also rest on runs that weren't added for it."]}}